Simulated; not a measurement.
{"subject": "Diffusion of one N adatom on monolayer 1T-ZrS₂", "series": ["Adatoms on monolayer 1T-ZrS₂, in which the adatom changes", "N adatoms on free-standing monolayers, in which the monolayer changes"], "substrate": "The cell has Zr₁₆S₃₂ and one adatom, in 14.71 × 14.71 Å at 60°, and is 18.4 Å high. The sheet is free-standing, with no atom held, and its unstrained r²SCAN+rVV10 lattice constant is 3.678 Å. The clean slab was relaxed in each semilocal method, also from one random shake, which found nothing lower by over 0.02 eV.", "method": {"r²SCAN+rVV10": "Plane-wave PAW in the DFT code, with a cutoff of 510 eV (the middle of a smooth one), 2 × 2 k-points centred on Γ, Gaussian smearing of 0.01 eV extrapolated to zero, and a dipole correction. Spin is collinear, with a free moment. Each site and saddle is converged to 0.03 eV/Å on DFT's own forces, and each saddle's DFT curvature along its path is negative or nearly zero, unless a doubt says otherwise. Forces had an SCF tolerance of 1e-6 eV an atom, which is looser than the default. Each energy had the default, and the program's search for lower electronic states.", "rev-vdW-DF2": "Converged in the same way at its own lattice constant (-0.4%), with a cutoff of 510 eV. Its points began at r²SCAN+rVV10's, and it had no search of its own for other sites or paths.", "PBEsol": "Converged in the same way at its own lattice constant (-1.2%), with a cutoff of 510 eV. Its points began at r²SCAN+rVV10's, and it had no search of its own for other sites or paths.", "HSE06+D3(BJ)": "Single points on r²SCAN+rVV10's structures, at 510 eV, with the search for lower electronic states. D3 has its published weights, under which its coefficients can jump along a path, so the barriers are HSE06's without it. Only each route's highest saddle was repeated.", "search": "The learned potential PET-MAD-S v1.6.0 and then PET-OMat-S v1.0.0, corrected to this case's 39 r²SCAN+rVV10 points, proposed the structures. From 8 unlike places it found 2 sites and traced 3 paths between sites. Exchange with the surface's atoms isn't covered. Every energy here is DFT's, but which sites a saddle joins, and the stability of each point in other directions, rest on that corrected potential.", "left_out": "The energies have no zero-point or thermal part, and no spin–orbit coupling. The cell is neutral, and the surface has no defects but those named."}, "known_errors": ["Against 87 measured barriers on flat faces, mostly of metals, r²SCAN+rVV10's median error is 26% (0.08 eV), more often too high than too low, which misses our mark of 20%. Between cases that share an adatom or a substrate and differ by over 0.1 eV, it has the right order in 169 of 186 pairs, with a mean error of 47% of the mean difference. The measurements have errors too, and those of different laboratories sometimes differ severalfold. Only 9 of them aren't on metals (Ge(001), Si(001), TiO2(110), graphene), and there the median error is 31% (0.09 eV), or 26% in PBEsol.", "Against 26 measured adsorption energies of metal atoms, nearly all on metals, r²SCAN+rVV10's median error is 26% (0.53 eV; always guessing the measured median gives 15%), and it binds too strongly in 21. That misses our mark of 10%.", "A harder search from other starts, begun on another potential, was made for 10 random cases of this sort. It changed 1 of 8 barriers by over 0.03 eV (+0.03 eV), and 1 more had a value in only one of the searches. Rearranged structures are only met by chance, and it met one over 0.1 eV below the usual search's lowest in none of those cases. In one its lowest site was 0.4 eV (15%) higher.", "In 5 random cases on sheets, a wider cell changed barriers by a mean of 0.01 eV (2% of their mean size) and at most 0.02 eV, and adsorption energies by a mean of 0.03 eV (1% of their mean size) and at most 0.08 eV. In 1 case the larger cell gave no barrier."], "meanings": "An adsorption energy is from the clean slab and the free atom, and is negative where the atom binds. A barrier for hopping is the highest saddle on the lowest route that was found from the adatom's lowest site to a copy of it, less that site's energy. A structure counts as rearranged, and not as a site, if an atom of the slab has left its place, or if the adatom lies over 2 Å below where it would touch the slab from above (by covalent radii).", "doubts": ["Some of these results are doubtful; see the notes after them."], "energies_eV": {"barrier for hopping, in the easiest direction": {"r²SCAN+rVV10": 1.266, "rev-vdW-DF2": 1.23, "PBEsol": 1.266, "HSE06": 1.414}, "adsorption energy": {"r²SCAN+rVV10": -1.84, "rev-vdW-DF2": -2.29, "PBEsol": -2.663, "HSE06+D3(BJ)": -1.839}, "adsorption energy in the rearranged structure": {"r²SCAN+rVV10": -3.221}}, "agreement_between_methods": ["The barrier for hopping spans 0.184 eV among these 4 methods, or 14% of their mean size.", "The adsorption energy spans 0.824 eV among these 4 methods, or 38% of their mean size.", "They agree on the sign of each energy that more than one of them gives."], "routes_in_r²SCAN+rVV10": {"barrier for hopping, in the easiest direction": "Routes of this height span the whole plane. On the corrected potential one of them has 3 moves, of 1.5, 1.4 and 1.4 Å, and advances by (-1.8, 3.2) Å."}, "sites_and_saddles_in_r²SCAN+rVV10": {"lowest site": {"place": "a bond's middle", "nearest_neighbours_A": "1 S at 1.64, 1 Zr at 2.11", "height_over_the_clean_slab's_outermost_atom_A": 0.86, "most_displaced_atom_of_the_slab": "Zr, by 0.37 Å", "adatom's_Bader_charge_e": -1.0, "adatom's_Hirshfeld_moment_muB": 0.56, "cell's_moment_muB": 1.0, "highest_filled_and_lowest_empty_level_at_the_sampled_k_points_from_the_vacuum_eV": {"r²SCAN+rVV10": [-6.63, -5.53], "HSE06+D3(BJ)": [-7.05, -5.28]}, "atoms_around_the_adatom_A": "N 0.00 0.00 0.00; S 1.30 0.75 -0.65; Zr -0.71 -0.40 -1.94; S -0.77 -2.73 -0.79; S -2.76 0.70 -0.79; Zr 2.98 -0.51 -2.43; Zr 1.04 2.84 -2.43; S 2.92 -2.54 -0.88; S -0.74 3.80 -0.88; S 0.99 -1.47 -3.64; S -0.78 1.60 -3.64"}, "saddle of the hop": {"energy_over_the_lowest_site_eV": 1.266, "place": "0.5 Å from the site above S", "nearest_neighbours_A": "1 S at 1.59", "height_over_the_clean_slab's_outermost_atom_A": 1.48, "most_displaced_atom_of_the_slab": "Zr, by 0.17 Å", "adatom's_Bader_charge_e": -0.75, "adatom's_Hirshfeld_moment_muB": 1.23, "cell's_moment_muB": 1.5, "adatom's_rough_share_of_the_motion_along_the_path": 0.56, "atoms_around_the_adatom_A": "N 0.00 0.00 0.00; S 0.48 0.28 -1.49; Zr -1.50 -0.87 -2.95; S -3.25 0.25 -1.49; S -1.41 -2.94 -1.49; Zr 0.40 2.49 -3.04; Zr 2.36 -0.90 -3.04; S -1.40 3.40 -1.50; S 2.25 -2.92 -1.50"}, "other site 1": {"energy_over_the_lowest_site_eV": 1.225, "place": "the site above S", "nearest_neighbours_A": "1 S at 1.59", "height_over_the_clean_slab's_outermost_atom_A": 1.57, "most_displaced_atom_of_the_slab": "Zr, by 0.20 Å", "adatom's_Bader_charge_e": -0.72, "adatom's_Hirshfeld_moment_muB": 1.33, "cell's_moment_muB": 1.5, "atoms_around_the_adatom_A": "N 0.00 0.00 0.00; S 0.00 0.00 -1.59; Zr -0.01 2.27 -3.15; Zr 1.96 -1.14 -3.15; Zr -1.98 -1.14 -3.14; S 3.63 -0.02 -1.59; S 1.80 3.16 -1.59; S 1.83 -3.15 -1.59; S -1.81 3.16 -1.59; S -1.84 -3.15 -1.59; S -3.65 -0.02 -1.59"}, "rearranged structure": {"energy_over_the_lowest_site_eV": -1.381, "place": "beneath the surface", "nearest_neighbours_A": "1 S at 1.64, 1 Zr at 2.24, 2 Zr at 2.27", "height_over_the_clean_slab's_outermost_atom_A": -0.59, "most_displaced_atom_of_the_slab": "S, by 1.04 Å, with its neighbours 1 N at 1.64, 1 Zr at 2.57 Å", "adatom's_Bader_charge_e": -1.56, "adatom's_Hirshfeld_moment_muB": 0.22, "cell's_moment_muB": 1.0, "highest_filled_and_lowest_empty_level_at_the_sampled_k_points_from_the_vacuum_eV": {"r²SCAN+rVV10": [-6.69, -5.67]}, "atoms_around_the_adatom_A": "N 0.00 0.00 0.00; S 0.00 0.65 1.51; Zr 0.00 2.16 -0.57; Zr 1.81 -0.91 -1.03; Zr -1.82 -0.91 -1.03; S 0.00 -2.01 -2.45; S 1.80 1.30 -2.29; S -1.80 1.30 -2.29; S 1.81 -2.97 0.51; S -1.81 -2.97 0.51; S 3.60 0.13 0.53; S -3.60 0.13 0.53; S 1.92 3.37 0.64; S -1.92 3.37 0.64"}}, "clean_surface": {"band_edges_on_a_Γ_centred_3x3_mesh_from_the_vacuum_eV": {"r²SCAN+rVV10": [-6.8, -5.26], "HSE06+D3(BJ)": [-7.11, -5.08]}, "the_same_at_the_k_points_of_the_adatom's_runs,_which_can_miss_the_edges": {"r²SCAN+rVV10": [-6.8, -5.27], "HSE06+D3(BJ)": [-7.11, -5.08]}}, "free_atom": {"moment_muB": {"r²SCAN+rVV10": 3.0, "rev-vdW-DF2": 3.0, "PBEsol": 3.0, "HSE06+D3(BJ)": 3.0}}, "notes_on_the_results": {"doubts": ["The search met a structure in which the atom has gone beneath the surface, or displaced or reacted with its atoms, and which is 1.38 eV lower in r²SCAN+rVV10. So any barriers are those of a metastable adatom, and the barrier to that structure, which wasn't calculated, may be lower.", "In r²SCAN+rVV10 a path between sites that is lower than the hop leads down into a rearranged structure, on the corrected potential. It wasn't counted as a hop, so the atom may well sink or react before it hops, and no rates are given.", "In r²SCAN+rVV10 the saddle of the hop and other site 1 have partly filled or nearly touching levels, so the energy and moment there may depend on the cell and the k-mesh, and no polaron was sought.", "In HSE06+D3(BJ) the saddle of the hop has partly filled or nearly touching levels, so the energy and moment there may depend on the cell and the k-mesh, and no polaron was sought."]}, "run_times": ["r²SCAN+rVV10 scan of a sheet's lattice constant in the DFT code (3 atoms): 15 s on 8 vCPUs (AMD EPYC).", "r²SCAN+rVV10 relaxation of a clean slab (48 atoms): 91 s on 16 vCPUs (AMD EPYC).", "search for sites and paths on the learned potential PET-MAD-S v1.6.0 (49 atoms): 74 s on 8 vCPUs (AMD EPYC).", "r²SCAN+rVV10 single points that steer the search in the DFT code, 5 runs (49 atoms): 11 to 17 s each on one H100.", "search for sites and paths on the learned potential PET-OMat-S v1.0.0, corrected to the DFT points so far, 4 runs (49 atoms): 104 to 240 s each on 8 vCPUs (AMD EPYC, Intel Xeon).", "r²SCAN+rVV10 points that settle a minimum, and its search for lower states, in the DFT code, 3 runs (49 atoms): 43 to 60 s each on one H100.", "r²SCAN+rVV10 points that settle a saddle, and its search for lower states, in the DFT code, 2 runs (49 atoms): 53 to 81 s each on one H100.", "r²SCAN+rVV10 single point of a clean slab, with the search for lower states, in the DFT code (48 atoms): 120 s on 16 vCPUs (AMD EPYC).", "r²SCAN+rVV10 states of a free atom in the DFT code (1 atoms): 41 s on 8 vCPUs (AMD EPYC).", "r²SCAN+rVV10 single point of a clean slab, for its band edges, in the DFT code (48 atoms): 8 s on one H200.", "r²SCAN+rVV10 single points for the adatom's vibrations in the DFT code, 2 runs (49 atoms): 23 to 34 s each on one H100.", "rev-vdW-DF2 scan of a sheet's lattice constant in the DFT code (3 atoms): 20 s on 8 vCPUs (AMD EPYC).", "rev-vdW-DF2 relaxation of a clean slab, 2 runs (48 atoms): 13 to 60 s each on 16 vCPUs (AMD EPYC).", "rev-vdW-DF2 single point of a clean slab, with the search for lower states, in the DFT code (48 atoms): 13 s on one H100.", "rev-vdW-DF2 states of a free atom in the DFT code (1 atoms): 34 s on 8 vCPUs (AMD EPYC).", "rev-vdW-DF2 points that settle a minimum, and its search for lower states, in the DFT code (49 atoms): 26 s on one H100.", "rev-vdW-DF2 points that settle a saddle, and its search for lower states, in the DFT code (49 atoms): 41 s on one H100.", "PBEsol scan of a sheet's lattice constant in the DFT code (3 atoms): 11 s on 8 vCPUs (AMD EPYC).", "PBEsol relaxation of a clean slab, 2 runs (48 atoms): 12 to 39 s each on 16 vCPUs (AMD EPYC).", "PBEsol single point of a clean slab, with the search for lower states, in the DFT code (48 atoms): 10 s on one H100.", "PBEsol states of a free atom in the DFT code (1 atoms): 15 s on 8 vCPUs (AMD EPYC).", "PBEsol points that settle a minimum, and its search for lower states, in the DFT code (49 atoms): 23 s on one H100.", "PBEsol points that settle a saddle, and its search for lower states, in the DFT code (49 atoms): 28 s on one H100.", "HSE06+D3(BJ) single point of a clean slab, with the search for lower states, in the DFT code (48 atoms): 34 s on one H100.", "HSE06+D3(BJ) states of a free atom in the DFT code (1 atoms): 25 s on 8 vCPUs (AMD EPYC).", "HSE06+D3(BJ) single point of a clean slab, for its band edges, in the DFT code (48 atoms): 14 s on one H200.", "HSE06+D3(BJ) single points, with the search for lower states, in the DFT code (49 atoms): 61 s on one H100."]}